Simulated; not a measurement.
{"step": "HN(CH3)2* → N(CH3)2* + H*", "face": "NiAl(100)", "about": "Part of a network of reactions for the thermal atomic layer deposition of NiAl on itself. The slab was cut from the crystal at rev-vdW-DF2's lattice (a = 2.881 Å), and is 8.6 Å thick, with its lowest 57% of atoms held and Al outermost. In rev-vdW-DF2 its surface energy is 26% above that of the lowest face that was tried, (110), at chemical potentials midway between those of the film's equilibria with its two neighbouring solids. In rev-vdW-DF2's tests of this slab with Cl, CO and an adatom, a finer k-mesh than the energies' moved an energy of adsorption by up to 0.02 eV (1.4%), a wider cell (where the site was the same) by 0.007 eV (0.4%), and more held layers by 0.03 eV (1.9%), where the percentages are of those energies' mean size.", "method": "Plane-wave PAW DFT in our DFT code. rev-vdW-DF2 made the structures and vibrations, from starts that learned potentials proposed, and r²SCAN+rVV10, optB88-vdW and RPBE are single points on those structures. optB88-vdW is close kin to rev-vdW-DF2, so their agreement shows little, and RPBE has no dispersion, so it binds large fragments too weakly. A star marks what is adsorbed. Each fragment is alone in its cell on a clean face, where a film that grows is crowded and rough. Energies are electronic, with no zero-point energy unless they say so. The slab is Al48Ni36, with its lowest 48 atoms held, in a cell of 1.00 nm² by 25 Å, with a dipole correction. Its k-mesh is 2×2 shifted for structures and 3×3 shifted for energies, which are extrapolated from a Gaussian smearing of 0.2 eV. Each energy had a search for lower electronic states. rev-vdW-DF2's also tested for a magnet, and the other methods have spin only where it found one. Wavenumbers are with the slab held still, so by the reduced mass the stretch of a bond to one of its atoms is too low, by up to about half where that atom is much the lighter. Reactants and products are each at their lowest found, and apart, from runs that aren't among those timed here. Free molecules and solids were relaxed in rev-vdW-DF2 too, in cells and meshes of their own, and each method has one cutoff for them and the slab. Atoms count as bonded within 1.22 times the sum of their covalent radii plus 0.1 Å, and hollows of different stacking aren't told apart.", "search": "The learned potential PET-MAD began 18 scans and 40 guesses with the bonds half made, and refined the lowest, which it also tried at 24 other places. Another learned potential climbed from 32 copies of the lowest tops. DFT tried 1 of the lowest paths, and a lower one may exist. Moves between sites and conformers are taken to be faster than the step. One calculator jumped between all these structures, which is the likely cause of any warning on its trajectory's energy.", "known_errors": ["Against 15 barriers of small molecules on Ru, Rh, Ir and NiAl, derived from measurements (three are those of functionals that match molecular beams, one of them RPBE), the mean absolute error was 0.41 eV (46% of the mean size) in rev-vdW-DF2, 0.50 (55%) in r²SCAN+rVV10, 0.35 (39%) in optB88-vdW and 0.16 (18%) in RPBE. On average rev-vdW-DF2 put the 7 from the gas 0.56 eV (77%) too low, the 5 splittings on the surface 0.29 eV (31%) too low and the 3 recombinations 0.28 eV (22%) too high. In rev-vdW-DF2, 29 differences between them of over 0.2 eV (0.87 on average) were 58% off, and 86% had the right sign. So rev-vdW-DF2 missed our pass mark (0.2 eV and 25%, with differences under 50% off and 85% right in sign). RPBE met it. Trends between faces are barely tested. No measured case had a halogen, a precursor or a large ligand, or was on Mo or a silicide.", "A random 162 steps were searched again on PET-MAD alone, about three times as hard and from another seed. In rev-vdW-DF2 its top was over 0.1 eV lower (about 14% of a typical barrier) in 24, and that much higher in 11. Only 10 of the lower ones were converged saddles that lead to the products, and those were at most 0.5 eV lower.", "As a test of the program alone, VASP made r²SCAN+rVV10 single points on the same structures for 1099 steps of smaller fragments without spin. Its barriers differed from our DFT code's by a mean 0.004 eV (0.6% of their mean size), and by at most 0.03."], "outcome": "The top is a saddle that was converged on DFT's forces, with a negative curvature along its mode. DFT relaxations from its two sides gave the structures before and after it. Those could stop at 0.05 eV/Å, so either may be a shelf and no true minimum.", "top_above_the_reactants_eV": {"rev-vdW-DF2": 0.74, "r²SCAN+rVV10": 0.84, "optB88-vdW": 0.72, "RPBE": 0.85, "range": "0.13 eV, 17% of their mean size (0.12 eV without RPBE)"}, "top_above_the_free_molecule_eV": {"rev-vdW-DF2": -0.67, "r²SCAN+rVV10": -0.68, "optB88-vdW": -0.73, "RPBE": 0.14, "range": "0.87 eV, 157% of their mean size (0.06 eV without RPBE)", "signs": "differ, but only by RPBE's"}, "reaction_energy_eV": {"rev-vdW-DF2": -0.61, "r²SCAN+rVV10": -0.64, "optB88-vdW": -0.7, "RPBE": -0.45, "range": "0.25 eV, 42% of their mean size (0.09 eV without RPBE)", "signs": "agree"}, "rates": {"about": "By transition-state theory, at kT/h over the highest in free energy of the top and the two sides, with no tunnelling, diffusion or count of equivalent paths. Where two fragments meet, a constant is per site, and is to be multiplied by both coverages. The adsorbate's atoms vibrate harmonically on a rigid slab, with imaginary modes and those under 50 cm⁻¹ raised to that, which understates the entropy of what is loosely bound.", "°C": [200, 300, 400], "forward": {"rev-vdW-DF2_zero_point_change_to_the_top_eV": -0.26, "rev-vdW-DF2_prefactor_over_the_top_at_300_°C_per_s": "1.2e+13", "log10_rate_constant_per_s": {"rev-vdW-DF2": [7.9, 8.9, 9.6], "r²SCAN+rVV10": [6.8, 8.0, 8.8], "optB88-vdW": [8.1, 9.0, 9.7], "RPBE": [6.6, 7.8, 8.7], "range": [1.5, 1.2, 1.0], "range_without_RPBE": [1.3, 1.0, 0.9]}}, "backward": {"rev-vdW-DF2_zero_point_change_to_the_top_eV": -0.07, "rev-vdW-DF2_prefactor_over_the_top_at_300_°C_per_s": "3.7e+13", "log10_rate_constant_per_s": {"rev-vdW-DF2": [-0.2, 2.3, 4.0], "r²SCAN+rVV10": [-1.5, 1.2, 3.0], "optB88-vdW": [-0.9, 1.7, 3.5], "RPBE": [0.3, 2.7, 4.3], "range": [1.8, 1.5, 1.3], "range_without_RPBE": [1.3, 1.1, 1.0]}}, "from_the_gas": {"about": "Of an ideal gas that is trapped at every collision, and then either leaves or takes this step, on 15 sites a nm².", "collisions_per_site_and_s_at_10_Pa": [12000.0, 11000.0, 10000.0], "log10_chance_per_collision": {"rev-vdW-DF2": [0.0, 0.0, 0.0], "r²SCAN+rVV10": [0.0, 0.0, 0.0], "optB88-vdW": [0.0, 0.0, 0.0], "RPBE": [-3.8, -3.7, -3.6], "range": [3.8, 3.7, 3.6], "range_without_RPBE": [0.0, 0.0, 0.0]}}}, "in_rev-vdW-DF2": {"apart": {"HN(CH3)2*": "N to 1 Al", "N(CH3)2*": "N to 2 Al", "H*": "H to 1 Al"}, "along_the_path": {"before": {"eV_against_the_top_on_the_structures_mesh": -0.75, "parting_N5–H6_Å": 1.04, "bonded": "N to 1 Al"}, "top": {"eV_against_the_top_on_the_structures_mesh": 0.0, "parting_N5–H6_Å": 1.53, "bonded": "N to 1 Al; H to 1 Al"}, "after": {"eV_against_the_top_on_the_structures_mesh": -1.29, "parting_N5–H6_Å": 4.31, "bonded": "N to 2 Al; H to 1 Al"}}, "at_the_top": {"bonds_to_the_slab_Å": {"N5–Al(s)": [1.94], "H6–Al(s)": [1.83]}, "own_bonds_Å": {"C1–N5": 1.46, "N5–C7": 1.46}, "bader_charge_e": -0.93, "bader_charges_e": {"C1": 0.32, "N5": -1.23, "C7": 0.32}, "work_function_eV": {"clean": 4.22, "with_it": 3.77}, "largest_move_of_a_slab_atom_Å": 0.18, "wavenumbers_cm-1": "1202i 73 95 107 130 159 238 261 322 508 812 901 1027 1052 1065 1136 1137 1195 1372 1398 1406 1422 1423 1438 2866 2871 2922 2926 2957 2958", "structure_Å": "C1 0.00 0.00 2.82; H2 -0.44 0.87 2.31; H3 -0.80 -0.75 2.99; H4 0.36 0.35 3.80; N5 1.10 -0.54 2.03; H6 1.94 0.68 1.66; C7 1.98 -1.39 2.83; H8 2.95 -1.50 2.32; H9 1.55 -2.39 2.98; H10 2.18 -0.93 3.81; Al(s) 0.87 -0.87 0.13; Al(s) 2.51 1.58 0.17"}}, "notes": ["No barrier was sought between the gas and its adsorbed state."], "run_times": ["a search for a fragment's poses with the learned potential PET-MAD (94 atoms): 747 s on 16 vCPUs (Intel Xeon).", "a search for a step's saddles with the learned potential PET-MAD (94 atoms): 1,302 s on 16 vCPUs (AMD EPYC).", "rev-vdW-DF2 search for a saddle and its ends in our DFT code, with the learned potential PET-MAD choosing the steps (94 atoms): 418 s on 16 vCPUs (AMD EPYC).", "rev-vdW-DF2 relaxation of a slab in our DFT code (84 atoms): 53 s on 16 vCPUs (Intel Xeon).", "rev-vdW-DF2 single point on a slab in our DFT code, with a search for lower electronic states, 3 runs (84 to 94 atoms): 25 to 516 s each on 16 vCPUs (AMD EPYC, Intel Xeon).", "r²SCAN+rVV10 single point on a slab in our DFT code, with a search for lower electronic states, 2 runs (84 to 94 atoms): 146 to 214 s each on 16 vCPUs (Intel Xeon).", "optB88-vdW single point on a slab in our DFT code, with a search for lower electronic states, 2 runs (84 to 94 atoms): 37 to 52 s each on 16 vCPUs (AMD EPYC).", "RPBE single point on a slab in our DFT code, with a search for lower electronic states, 2 runs (84 to 94 atoms): 32 to 58 s each on 16 vCPUs (AMD EPYC, Intel Xeon).", "searches for saddles and their ends with a learned potential, and not DFT (94 atoms): 15 s on one shared H100.", "rev-vdW-DF2 force constants of an adsorbate by finite differences in our DFT code, 2 runs (94 atoms): 463 to 1,117 s each on 16 vCPUs (AMD EPYC, Intel Xeon)."]}